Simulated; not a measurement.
{"formula": "NaTiO(AsO4)", "space_group": "P2_1/c", "property": "large polarons", "method": {"name": "r²SCAN, by Fröhlich's model and Feynman's solution of it, from the band masses, the Born charges and the vibrations at Γ", "program": "dft", "known_error": "In our tests on six simple semiconductors and halides, the electrons' coupling lay within 20% of the value that follows from measurements in five (listed by Devreese, arXiv:cond-mat/0004497) and was half of it in CuCl (whose measured phonon we took from memory), and holes, edges of d or f bands and compounds of Pb, Bi or Po weren't tested."}, "notes": ["Spin–orbit coupling is left out. Where an edge is made of the levels of As, other than s levels, it can change that carrier's mass severalfold, and the other values change with the mass.", "Masses are in electron masses, at the polar phonons' energy from each band edge, and α is the Fröhlich coupling. The model leaves out short-range forces, which can trap a carrier whatever its α.", "Here k is in the reciprocal vectors of the cell that is given.", "The remaining notes are on the crystal's structure and ground state.", "In a wide-gap oxide of Ti, V, Nb, Ta, Mo or W, the gap in r²SCAN is typically 0 to 15% below the measured edge of absorption, by our tests."], "caution": "Some of these results are doubtful; see the notes after them.", "values": {"electron_frohlich_coupling": 3.35, "electron_polaron_binding_meV": 272, "electron_polaron_mass_m_e": 3.9, "hole_frohlich_coupling": null, "hole_polaron_binding_meV": null, "hole_polaron_mass_m_e": null, "mean_longitudinal_polar_phonon_meV": 78}, "structure": {"cell": {"a": 6.716, "b": 8.779, "c": 7.192, "beta": 114.54}, "sites": [["Na", "4e", 0.2474, 0.075, 0.2367], ["Ti", "4e", 0.2523, 0.7434, 0.9829], ["As", "4e", 0.2495, 0.0678, 0.7486], ["O", "4e", 0.0563, 0.1827, 0.5813], ["O", "4e", 0.1507, 0.5408, 0.3858], ["O", "4e", 0.2502, 0.6856, 0.7511], ["O", "4e", 0.3562, 0.5381, 0.1162], ["O", "4e", 0.4355, 0.1878, 0.913]], "relaxed_in": "r²SCAN", "starting_structure": "a calculated one from the Materials Project"}, "ground_state": {"method": "r²SCAN", "program": "dft", "energy_above_hull_meV_per_atom": 0, "magnetic_order": "none"}, "notes_on_the_results": {"notes": ["ε∞ is 3.85 and ε₀ is 16.2, and 1/ε∞ − 1/ε₀, as a mean over directions, is 0.197. The longitudinal polar modes that screen most lie between 43 and 115 meV.", "Electrons, at Γ: the conductivity mass is 1.8, and α uses ⟨√m⟩² = 1.5. Summed over the polar modes, α is 3.35, and with a mean phonon of 77 meV the length √(ħ/2mω) is 5.6 Å. The polaron is bound by 272 meV, and its mass is 3.9. So heavy a carrier, with so short a length, may really be a small polaron, which this model doesn't describe.", "Holes, at a point near k = (0.5, 0.21, −0.44): the conductivity mass is 6.0, and α uses ⟨√m⟩² = 8.0, over 2 bands. Summed over the polar modes, α is 7.55, and with a mean phonon of 78 meV the length √(ħ/2mω) is 2.5 Å. The polaron is bound by 695 meV, and its mass is 250. With the band's anisotropy, the coupling adds to the polaron's mass, to first order, as α = 10.60 would in a round band. The bands' mixing, which is left out, would make the polaron heavier. By direction and band, the masses run from about 2.1 to 160 or more, so one mass stands for them only roughly. The polaron's binding and mass are unsure, since so strongly coupled a carrier may well trap itself and hop, which a large polaron's model doesn't describe. Many carriers would lie further from the edge than the band was followed, so the conductivity mass and the polaron's mass are rough. None of these numbers for the holes counts as a value, since in some directions their band turns back short of the energy at which its mass is fitted, so that the fitted masses jump from one direction to the next, and since in r²SCAN another valley at a point near k = (0, 0.28, 0), or a flat stretch of the band, lies within 0.05 eV of their edge, and the model leaves that out.", "Each band within 0.12 eV of an edge is calculated out to 0.4 Å⁻¹ from it, and interpolated smoothly between the calculated directions. The conductivity mass is from the carriers' mean squared speed in those bands, by Boltzmann's weights. Their kT is set to two fifths of the phonons' energy, so that a parabolic band's current would be carried at that energy.", "For the coupling and the range of masses, a band is taken as a parabola in each direction, which understates α and the polaron's mass where it flattens further out. Where it doesn't reach the phonons' energy, the parabola is fitted where it comes nearest to that, and is rough. In the coupling, a split-off band counts by its Boltzmann factor at 300 K, or is left out if it's over 0.04 eV away and flat in some direction. A polaron's mass is the conductivity mass times the factor that Feynman's whole solution gives for the ellipsoid that best fits its band."]}, "run_times": {"this_property": ["r²SCAN DFPT Γ-point phonons, permittivity and Born charges with their ground state (32 atoms, 24 k-points, further k-points of its own for the field's response): 92 s on 16 vCPUs (AMD EPYC).", "r²SCAN single point with band energies, 4 runs (32 atoms, 24 k-points): from 10 s (bands at 20 k-points) to 85 s (bands at 393 k-points) on 16 vCPUs, summing to 2.2 min.", "r²SCAN single point with band energies (32 atoms, 24 k-points, bands at 1 k-point): 29 s on 4 vCPUs (Intel Xeon).", "Together these used 62 vCPU-minutes."]}}